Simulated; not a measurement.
{"formula": "AcBiCd2O6", "space_group": "R3", "property": "relaxed structure and formation energy", "method": {"name": "r²SCAN", "program": "dft", "known_error": "On oxides and halides in our tests, it missed measured formation enthalpies by 0.07 eV per atom and volumes by 1% on average."}, "notes": ["A learned potential took the relaxation's first steps, and DFT finished it. No distortion of lower symmetry was looked for, except any that an order of spins or orbitals brings, so the crystal may be unstable against one.", "The values with spin–orbit coupling rest on a further run, with no atom moved. All the others leave it out. In our tests on four compounds of Pb, formation energies lay 0.12 eV per atom below measured enthalpies on average without the coupling, and 0.03 below with it.", "The hull is built from a list of measured and predicted phases of these elements, in the same method. Most of those were relaxed by a learned potential and then loosely by DFT, which in a few left the potential's cell as it was.", "Without spin–orbit coupling, which lowers free atoms of Tl, Pb, Bi and Po, the cohesive energy is too high.", "A label such as Cd1 counts that element's sites, in the structure's order.", "The formation energy is relative to rhombohedral Bi, hcp Cd, fcc Ac and O₂ molecules.", "Our list of phases has no other structure of this formula, so none was compared.", "Actinium has no stable isotope, so this crystal is radioactive.", "The gap of an oxide of Zn, Cd, In or tetravalent Sn in r²SCAN is often half the real one."], "structure": {"cell": {"a": 5.847, "c": 15.443}, "sites": [["Bi", "3a", 0, 0, 0], ["Cd", "3a", 0, 0, 0.213], ["Cd", "3a", 0, 0, 0.7042], ["Ac", "3a", 0, 0, 0.4843], ["O", "9b", 0.0286, 0.3368, 0.6008], ["O", "9b", 0.0717, 0.6905, 0.7577]], "relaxed_in": "r²SCAN", "before_relaxation": {"source": "a calculated one from the Alexandria database", "space_group": "R3", "cell": {"a": 5.916, "c": 15.71}, "sites": [["Bi", "3a", 0, 0, 0], ["Cd", "3a", 0, 0, 0.2135], ["Cd", "3a", 0, 0, 0.7052], ["Ac", "3a", 0, 0, 0.4868], ["O", "9b", 0.0295, 0.3344, 0.5994], ["O", "9b", 0.0647, 0.6831, 0.7572]]}}, "values": {"formation_energy_eV_per_atom": -1.765, "energy_above_hull_meV_per_atom": 38, "cohesive_energy_eV_per_atom": 4.26, "band_gap_eV": 1.26, "gap_is_direct": false, "least_direct_gap_eV": 1.36, "density_g_per_cm3": 8.25, "volume_Å3_per_atom": 15.24, "magnetic_order": "none", "formation_energy_with_spin_orbit_eV_per_atom": -1.717, "band_gap_with_spin_orbit_eV": 1.23, "least_direct_gap_with_spin_orbit_eV": 1.36, "dimensions_of_bonding": 3, "is_polar": true, "nearest_neighbours_Å": {"Bi–O": 2.12, "Cd–O": 2.21, "Ac–O": 2.42}, "neighbours": {"Bi": "6 O (3 at 2.12 and 3 at 2.13 Å) [BiO₆ octahedron, angles 81 to 99°]", "Cd1": "6 O (3 at 2.27 and 3 at 2.47 Å) [CdO₆ octahedron, angles 68 to 107°]", "Cd2": "6 O (3 at 2.21 and 3 at 2.48 Å) [CdO₆ octahedron, uneven bonds, angles 75 to 107°]", "Ac": "6 O (3 at 2.42 and 3 at 2.61 Å) [AcO₆ octahedron, angles 78 to 106°]", "O1": "1 Bi at 2.12 Å, 2 Cd at 2.27 and 2.48 Å and 1 Ac at 2.61 Å", "O2": "1 Bi at 2.13 Å, 2 Cd at 2.21 and 2.47 Å and 1 Ac at 2.42 Å"}, "shortest_distances_of_other_pairs_Å": {"Bi–Cd": 3.29, "Cd–Ac": 3.4}, "lowest_mixture_of_other_formulas": [{"formula": "AcBiO4", "space_group": "P2_1/c", "share_of_atoms": 0.6, "formation_energy_eV_per_atom": -2.167, "structure_is_by_analogy": true}, {"formula": "CdO", "space_group": "Fm-3m", "share_of_atoms": 0.4, "formation_energy_eV_per_atom": -1.257, "structure_is_from": "the Materials Project"}], "energy_above_that_mixture_meV_per_atom": 38}, "notes_on_the_results": {"notes": ["Through its 6 O, Bi shares a face with 1 Cd, edges with 3 Cd, and corners with 3 Cd and 6 Ac. Through its 6 O, Cd1 shares a face with 1 Bi, edges with 3 Ac, and corners with 3 Bi and 6 Cd (Cd–O–Cd 123 to 135°). Through its 6 O, Cd2 shares a face with 1 Ac, edges with 3 Bi, and corners with 6 Cd (Cd–O–Cd 123 to 135°) and 3 Ac. Through its 6 O, Ac shares a face with 1 Cd, edges with 3 Cd, and corners with 6 Bi and 3 Cd.", "No moments survive from a start with parallel spins.", "The band gap is indirect, from a point near k = (0.46, 0.08, 0.21) to Γ. The least direct gap lies at Γ. Here k is in the reciprocal axes of the conventional cell."]}, "run_times": {"relaxation_and_ground_state": ["The learned potential PET-MAD, first guess at the structure, which DFT may not use (10 atoms): 12 s on 4 vCPUs (AMD EPYC).", "r²SCAN single point, 3 runs (10 atoms): from 17 s (50 k-points) to 65 s (4×4×4 k-mesh, spin-polarised) on 4 vCPUs (Intel Xeon), summing to 2.2 min.", "r²SCAN relaxation (10 atoms, 4×4×4 k-mesh, 9 steps): 2.5 min on 4 vCPUs (Intel Xeon).", "r²SCAN single point with band energies, 3 runs (10 atoms, 4×4×4 k-mesh): from 25 s (bands at 15 k-points) to 47 s (bands at 81 k-points) on 4 vCPUs (Intel Xeon), summing to 1.9 min.", "r²SCAN+SOC single point with band energies (10 atoms, 50 k-points, bands at 11 k-points): 52 s on 16 vCPUs (Intel Xeon).", "Together these used 41 vCPU-minutes."]}}